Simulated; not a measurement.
{"title": "SiH₂Cl₂(g) + Cl* → H* + SiHCl₃(g), at a surface Sn atom next to Ge on Cl-covered Ge(001)-2×1", "sort": "exchange with a surface group", "process": "epitaxy on Ge from the vapour, or its doping, pretreatment or contamination", "equation": "SiH₂Cl₂(g) + Cl* → H* + SiHCl₃(g)", "surface": "Cl-covered Ge(001)-2×1: rows of dimers, eight to a cell. Each dangling bond bears Cl. The site is the two atoms of one dimer (Sn and Ge), which each bear Cl. The step takes place at the first of those two atoms. In the equation, * marks a group on the surface.", "molecules": ["dichlorosilane"], "series": [{"series": "exchange with a surface group, as the reaction changes (crystal: Ge; face: (001)-2×1; cover of the other sites: Cl; at a surface Sn atom next to Ge)", "what_changes": "the reaction", "here": "SiH₂Cl₂(g) + Cl* → H* + SiHCl₃(g)"}, {"series": "exchange with a surface group, as the site's atoms change (reaction: SiH₂Cl₂(g) + Cl* → H* + SiHCl₃(g); crystal: Ge; face: (001)-2×1; cover of the other sites: Cl)", "what_changes": "the site's atoms", "here": "at a surface Sn atom next to Ge"}], "method": {"slab": "The slab has 7 atomic layers, and was built at the bulk's r²SCAN+rVV10 lattice constants. Its lowest two layers are held, as is the underside's ending of H. The top's reconstruction and cover were chosen, and weren't tested against others. For this record DFT relaxed all but the 64 held atoms of the slab's 160 (SnGe₁₁₁H₃₂Cl₁₆), in a periodic cell of 16.00 by 16.00 Å at 90° (2.56 nm²) that is 27.5 Å high.", "dft": "Plane-wave PAW DFT in our DFT code, with a cutoff of 510 eV (around which the plane waves fade out), the single k-point (0.25, 0.25), Gaussian smearing of 0.02 eV and a dipole correction. Each gas is one molecule in a box, at the same cutoff. Structures were converged on r²SCAN+rVV10's own forces, to 0.03 eV/Å unless a doubt says otherwise, by our optimiser, in which a learned potential only chooses the next point. Each energy is then a single point with a search for lower electronic states, magnetic ones included. The values in HSE06-D3(BJ), rev-vdW-DF2, RPBE and ωB97M-V are such single points on r²SCAN+rVV10's structures, and not those methods' own minima or saddles. RPBE has no dispersion term, so can put a state that dispersion binds, as it does a large adsorbed molecule, far too high.", "search": "Paths were searched with the potential PET-MAD (PET-MAD-S 1.6, learned from r²SCAN without spin), with D3(BJ) added. From 1 choice of reacting atoms it relaxed 151 poses with the bonds half made, tried to climb from 21 of them to saddles, and drove the bonds from 10 other starts, and found 13 paths, repeats included. 2 of the lowest paths were then tried in DFT. The record gives one that runs downhill from the gas if there is one, and otherwise the lowest, preferring those without side reactions. Each saddle has a negative curvature in DFT, and was followed down on both sides. A lower path, or another reaction altogether, may exist. Any barrier between the gas and the path's start wasn't searched for in DFT.", "clusters": "A value “on a cluster” is the slab's in ωB97M-V, plus the named method's less ωB97M-V's on H11Cl3Ge3SiSn, which is cut from each structure around the reacting atoms, with H on its 9 cut bonds. A gas is its own cluster. Those runs are our DFT code's, all-electron and scalar-relativistic, with the functionals in x2c-TZVPPall with added diffuse functions, and with no counterpoise correction. CCSD(T) is on restricted Hartree–Fock orbitals, with a frozen core and frozen natural orbitals, in x2c-TZVPPall, and MP2 adds the step to x2c-QZVPPall with diffuse functions, without extrapolating. Whatever the cluster leaves out, such as most of a molecule's binding by dispersion, stays the hybrid's. As a test of the cut, the change from r²SCAN+rVV10 to ωB97M-V in the barrier differs by 0.01 eV between cluster and slab, or 0% of that value.", "zero_point_terms": "They are harmonic, from the vibrations of 10 atoms at and around the reacting bonds, with all the others held. Each is for r²SCAN+rVV10's own states, and needn't suit a method whose value is between others.", "warnings": "The optimiser's points go through the program's interface for dynamics, which can warn of a trajectory's energy whenever the search jumps to an unrelated structure. A real change of electronic state at a given structure shows against its single point, and is then listed as a doubt."}, "known_errors": ["This sort of step hasn't been checked against measurements. Where 17 of our saddles' energies from the gas were set against experiments, mostly for small molecules on silicon and metals, r²SCAN+rVV10 was off by 0.38 eV on average (70% of their mean size), and too low in 16. On the same structures the error was 0.30 eV (55%) in rev-vdW-DF2, 0.28 eV (51%) in RPBE.", "In 94 random steps of this kind, a second search with two to four times the tries found a path more than 0.1 eV lower, or one with no barrier, in 6, where barriers averaged 1.0 eV. Six slower ones hadn't ended, and neither search can find a mechanism that wasn't among its routes.", "On our structures, mostly of non-metals, VASP's single points repeated 133 of r²SCAN+rVV10's barriers to 0.008 eV on average (1% of their mean size), and 159 reaction energies to 0.012 eV (1%). A finer k-mesh moved such values by under 0.01 eV on average (under 1%), and by 0.17 eV at most.", "Energies are electronic ones, extrapolated to no smearing, with no zero-point, thermal or entropy terms and no spin–orbit coupling. They hold for this slab and coverage, and the slab's size wasn't varied for this case."], "reacting_bonds": {"site_and_mechanism": "the two bonds swap partners", "bonds_to_form": ["H164–Sn11", "Si161–Cl159"], "bonds_to_break": ["H164–Si161", "Sn11–Cl159"]}, "outcome": "One saddle was found on the path.", "values": [{"quantity": "barrier", "definition": "The energy of the saddle less that of the path's start.", "eV": {"r²SCAN+rVV10": 1.22, "CCSD(T) on a cluster": 1.46, "HSE06-D3(BJ)": 1.23, "rev-vdW-DF2": 1.18, "RPBE": 1.45, "ωB97M-V": 1.44}, "agreement": "The slab's 4 methods with dispersion span 0.26 eV, or 21% of r²SCAN+rVV10's value.", "zero_point_term_to_add_eV": {"r²SCAN+rVV10": -0.02}}, {"quantity": "saddle's energy from the gas", "definition": "The energy of the saddle less that of the reactants apart. It's negative where the saddle lies below the gas's level.", "eV": {"r²SCAN+rVV10": 0.94, "CCSD(T) on a cluster": 1.15, "HSE06-D3(BJ)": 0.89, "rev-vdW-DF2": 0.95, "RPBE": 1.86, "ωB97M-V": 1.11}, "agreement": "The slab's 4 methods with dispersion agree on the sign, and span 0.22 eV, or 23% of r²SCAN+rVV10's value. RPBE, without dispersion, has the same sign as r²SCAN+rVV10.", "zero_point_term_to_add_eV": {"r²SCAN+rVV10": 0.0}}, {"quantity": "reverse barrier", "definition": "The energy of the saddle less that of the path's end.", "eV": {"r²SCAN+rVV10": 1.41, "CCSD(T) on a cluster": 1.68, "HSE06-D3(BJ)": 1.42, "rev-vdW-DF2": 1.35, "RPBE": 1.83, "ωB97M-V": 1.68}, "agreement": "The slab's 4 methods with dispersion span 0.33 eV, or 23% of r²SCAN+rVV10's value.", "zero_point_term_to_add_eV": {"r²SCAN+rVV10": 0.02}}, {"quantity": "largest rise", "definition": "Each method's own largest rise from one state to a later one, between the reactants and the products, among the states that it calculated. In r²SCAN+rVV10 it's from the path's start to the saddle.", "eV": {"r²SCAN+rVV10": 1.22, "CCSD(T) on a cluster": 1.46, "HSE06-D3(BJ)": 1.23, "rev-vdW-DF2": 1.18, "RPBE": 1.86, "ωB97M-V": 1.44}, "agreement": "The slab's 4 methods with dispersion span 0.26 eV, or 21% of r²SCAN+rVV10's value.", "zero_point_term_to_add_eV": {"r²SCAN+rVV10": -0.02}}, {"quantity": "adsorption energy", "definition": "The energy of the path's start less that of the reactants apart. It's negative where the gas binds, before it reacts. Only places near the reacting sites were searched.", "eV": {"r²SCAN+rVV10": -0.27, "CCSD(T) on a cluster": -0.31, "HSE06-D3(BJ)": -0.34, "rev-vdW-DF2": -0.23, "RPBE": 0.41, "ωB97M-V": -0.33}, "agreement": "The slab's 4 methods with dispersion agree on the sign, and span 0.11 eV, or 41% of r²SCAN+rVV10's value. RPBE, without dispersion, has the opposite sign to r²SCAN+rVV10.", "zero_point_term_to_add_eV": {"r²SCAN+rVV10": 0.02}}, {"quantity": "reaction energy", "definition": "The energy of the products apart less that of the reactants apart. It's negative where the step releases energy. The surface after was relaxed from this path's end, and may not be in its lowest form.", "eV": {"r²SCAN+rVV10": -0.15, "CCSD(T) on a cluster": -0.18, "HSE06-D3(BJ)": -0.11, "rev-vdW-DF2": -0.11, "RPBE": -0.19, "ωB97M-V": -0.2}, "agreement": "The slab's 4 methods with dispersion agree on the sign, and span 0.09 eV, or 60% of r²SCAN+rVV10's value. RPBE, without dispersion, has the same sign as r²SCAN+rVV10.", "zero_point_term_to_add_eV": {"r²SCAN+rVV10": -0.03}}, {"quantity": "reaction energy before anything leaves", "definition": "The energy of the path's end less that of the reactants apart.", "eV": {"r²SCAN+rVV10": -0.46, "CCSD(T) on a cluster": -0.53, "HSE06-D3(BJ)": -0.53, "rev-vdW-DF2": -0.4, "RPBE": 0.03, "ωB97M-V": -0.57}, "agreement": "The slab's 4 methods with dispersion agree on the sign, and span 0.17 eV, or 37% of r²SCAN+rVV10's value.", "zero_point_term_to_add_eV": {"r²SCAN+rVV10": -0.02}}, {"quantity": "desorption energy of what leaves", "definition": "The energy of the products apart less that of the path's end. It includes the surface's relaxation afterwards, and no barrier to it was searched for.", "eV": {"r²SCAN+rVV10": 0.32, "CCSD(T) on a cluster": 0.36, "HSE06-D3(BJ)": 0.42, "rev-vdW-DF2": 0.29, "RPBE": -0.21, "ωB97M-V": 0.37}, "agreement": "The slab's 4 methods with dispersion agree on the sign, and span 0.13 eV, or 41% of r²SCAN+rVV10's value. RPBE, without dispersion, has the opposite sign to r²SCAN+rVV10.", "zero_point_term_to_add_eV": {"r²SCAN+rVV10": -0.01}}], "rate_constants": {"about": "log₁₀ of rates in s⁻¹ over one saddle at one site, by harmonic transition-state theory. Each takes its method's energies, and r²SCAN+rVV10's quantum vibrations of the atoms that the zero-point terms cover, with those under 50 cm⁻¹ raised to that. The spread is that of the methods with dispersion. It isn't the whole error, since tunnelling, other paths, anharmonic motion and the other atoms' entropy are left out. None is given where a barrier is too low for the theory, or from a molecule that the method binds by under 3kT. They haven't been checked against measurements, and aren't rates of growth or etching.", "tables": [{"of": "From the gas over the saddle. It's for a free site and an ideal gas at 1 Torr, and holds while adsorbed molecules mostly desorb again. None is given where they would mostly fill the site.", "rates": [{"celsius": 300, "log10_per_second": {"r²SCAN+rVV10": -8.0, "CCSD(T) on a cluster": -9.9, "HSE06-D3(BJ)": -7.6, "rev-vdW-DF2": -8.1, "RPBE": -16.1, "ωB97M-V": -9.5}, "spread_in_decades": 2.3}, {"celsius": 400, "log10_per_second": {"r²SCAN+rVV10": -6.7, "CCSD(T) on a cluster": -8.3, "HSE06-D3(BJ)": -6.3, "rev-vdW-DF2": -6.7, "RPBE": -13.5, "ωB97M-V": -7.9}, "spread_in_decades": 2.0}, {"celsius": 500, "log10_per_second": {"r²SCAN+rVV10": -5.7, "CCSD(T) on a cluster": -7.0, "HSE06-D3(BJ)": -5.4, "rev-vdW-DF2": -5.7, "RPBE": -11.7, "ωB97M-V": -6.8}, "spread_in_decades": 1.6}]}, {"of": "From the path's start over the saddle. The molecule can desorb instead, so this doesn't rank gases by how readily they react.", "rates": [{"celsius": 300, "log10_per_second": {"r²SCAN+rVV10": 1.4, "CCSD(T) on a cluster": -0.8, "HSE06-D3(BJ)": 1.2, "rev-vdW-DF2": 1.7, "RPBE": null, "ωB97M-V": -0.6}, "spread_in_decades": 2.5}, {"celsius": 400, "log10_per_second": {"r²SCAN+rVV10": 2.9, "CCSD(T) on a cluster": 1.1, "HSE06-D3(BJ)": 2.8, "rev-vdW-DF2": 3.2, "RPBE": null, "ωB97M-V": 1.2}, "spread_in_decades": 2.1}, {"celsius": 500, "log10_per_second": {"r²SCAN+rVV10": 4.1, "CCSD(T) on a cluster": 2.5, "HSE06-D3(BJ)": 3.9, "rev-vdW-DF2": 4.3, "RPBE": null, "ωB97M-V": 2.6}, "spread_in_decades": 1.8}]}, {"of": "Backwards from the path's end over the saddle. The molecule can desorb instead, so this doesn't rank gases by how readily they react.", "rates": [{"celsius": 300, "log10_per_second": {"r²SCAN+rVV10": -0.6, "CCSD(T) on a cluster": -3.0, "HSE06-D3(BJ)": -0.7, "rev-vdW-DF2": -0.1, "RPBE": null, "ωB97M-V": -3.0}, "spread_in_decades": 2.9}, {"celsius": 400, "log10_per_second": {"r²SCAN+rVV10": 1.2, "CCSD(T) on a cluster": -0.8, "HSE06-D3(BJ)": 1.1, "rev-vdW-DF2": 1.7, "RPBE": null, "ωB97M-V": -0.8}, "spread_in_decades": 2.5}, {"celsius": 500, "log10_per_second": {"r²SCAN+rVV10": 2.6, "CCSD(T) on a cluster": 0.8, "HSE06-D3(BJ)": 2.5, "rev-vdW-DF2": 3.0, "RPBE": null, "ωB97M-V": 0.8}, "spread_in_decades": 2.2}]}]}, "states": {"about": "All of these are r²SCAN+rVV10's, unless a key names another method. An atom's number is its place in the cell, and a bonded neighbour is any atom within about 1.3 times the sum of the covalent radii, which at a saddle can be a mere contact. Energies count from the surface before the step, with any arriving gas far away. An imaginary wavenumber is from DFT's curvature along a direction that the optimiser's model gave, so its size is a lower limit. Stiff vibrations are the harmonic ones above 1300 cm⁻¹, of the atoms around the reacting bonds alone. Bader's charges are left out where their basins were doubtful, and on a slab with covalent bonds between like atoms, where their signs can mislead. Löwdin's are on another scale, and are too positive by the electrons that their orbitals miss, as their mean shows. A slab's gap and edges are those of the whole thin slab at its k-points, surface states and underside included, so they aren't the material's own. Those points omit Γ, so they can overstate even the slab's gap, and serve only to compare states. Where a molecule has no bound empty level, its LUMO is a state of its box. The dipole is the whole cell's, and is positive where its positive end is on top.", "in_order": [{"state": "the surface before the step", "is": "a minimum", "lengths_Å": {"Sn11–Cl159": 2.33}, "bonded_neighbours_Å": {"Sn11": "Cl159 2.33, Ge23 2.62, Ge27 2.62, Ge12 2.69", "Cl159": "Sn11 2.33"}, "loewdin_charges_e": {"Sn11": 0.58, "Cl159": -0.26, "mean of all atoms": 0.03}, "gap_eV": {"r²SCAN+rVV10": 1.75, "HSE06-D3(BJ)": 2.15}, "band_edges_from_the_vacuum_eV": {"r²SCAN+rVV10": {"highest_filled": -6.61, "lowest_empty": -4.86}, "HSE06-D3(BJ)": {"highest_filled": -6.87, "lowest_empty": -4.72}}, "dipole_e_Å": -2.07}, {"state": "the arriving gas", "is": "a molecule of SiH₂Cl₂", "lengths_Å": {"H164–Si161": 1.47}, "stiff_vibrations_per_cm": [2268, 2280], "bonded_neighbours_Å": {"Si161": "H164 1.47, H165 1.47, Cl162 2.04, Cl163 2.04", "H164": "Si161 1.47"}, "loewdin_charges_e": {"Si161": 0.97, "H164": -0.08, "mean of all atoms": 0.07}, "homo_lumo_gap_eV": {"r²SCAN+rVV10": 7.38, "HSE06-D3(BJ)": 8.03}}, {"state": "the path's start", "is": "a minimum", "energy_eV": -0.27, "lengths_Å": {"H164–Sn11": 3.21, "Si161–Cl159": 3.41, "H164–Si161": 1.48, "Sn11–Cl159": 2.34}, "stiff_vibrations_per_cm": [2241, 2277], "bonded_neighbours_Å": {"Sn11": "Cl159 2.34, Ge23 2.62, Ge27 2.62, Ge12 2.73", "Cl159": "Sn11 2.34", "Si161": "H165 1.47, H164 1.48, Cl163 2.04, Cl162 2.04", "H164": "Si161 1.48"}, "loewdin_charges_e": {"Sn11": 0.56, "Cl159": -0.26, "Si161": 0.94, "H164": -0.13, "mean of all atoms": 0.03}, "gap_eV": {"r²SCAN+rVV10": 1.74, "HSE06-D3(BJ)": 2.14}, "dipole_e_Å": -2.12}, {"state": "the saddle", "is": "a saddle", "energy_eV": 0.94, "lengths_Å": {"H164–Sn11": 1.91, "Si161–Cl159": 2.29, "H164–Si161": 1.68, "Sn11–Cl159": 2.67}, "angles_deg": {"Si161–H164–Sn11": 127, "Cl159–Sn11–H164": 65, "H164–Si161–Cl159": 78, "Sn11–Cl159–Si161": 80}, "imaginary_wavenumber_per_cm": 138, "stiff_vibrations_per_cm": [1395, 2261], "bonded_neighbours_Å": {"Sn11": "H164 1.91, Ge27 2.63, Ge23 2.65, Ge12 2.71, Cl159 2.67", "Cl159": "Si161 2.29, Sn11 2.67", "Si161": "H165 1.47, H164 1.68, Cl162 2.05, Cl163 2.07, Cl159 2.29", "H164": "Si161 1.68, Sn11 1.91"}, "loewdin_charges_e": {"Sn11": 0.55, "Cl159": -0.25, "Si161": 0.98, "H164": -0.14, "mean of all atoms": 0.03}, "gap_eV": {"r²SCAN+rVV10": 1.58, "HSE06-D3(BJ)": 1.98}, "dipole_e_Å": -2.01}, {"state": "the path's end", "is": "a minimum", "energy_eV": -0.46, "lengths_Å": {"H164–Sn11": 1.7, "Si161–Cl159": 2.03, "H164–Si161": 3.2, "Sn11–Cl159": 4.69}, "stiff_vibrations_per_cm": [1933, 2306], "bonded_neighbours_Å": {"Sn11": "H164 1.70, Ge23 2.62, Ge27 2.62, Ge12 2.69", "Cl159": "Si161 2.03", "Si161": "H165 1.47, Cl162 2.03, Cl163 2.03, Cl159 2.03", "H164": "Sn11 1.70"}, "loewdin_charges_e": {"Sn11": 0.38, "Cl159": -0.21, "Si161": 1.07, "H164": -0.04, "mean of all atoms": 0.03}, "gap_eV": {"r²SCAN+rVV10": 1.75, "HSE06-D3(BJ)": 2.15}, "dipole_e_Å": -1.72}, {"state": "the surface after the step", "is": "a minimum", "lengths_Å": {"H164–Sn11": 1.7}, "stiff_vibrations_per_cm": [1915], "bonded_neighbours_Å": {"Sn11": "H164 1.70, Ge23 2.62, Ge27 2.62, Ge12 2.68", "H164": "Sn11 1.70"}, "loewdin_charges_e": {"Sn11": 0.39, "H164": -0.02, "mean of all atoms": 0.03}, "gap_eV": {"r²SCAN+rVV10": 1.75, "HSE06-D3(BJ)": 2.15}, "band_edges_from_the_vacuum_eV": {"r²SCAN+rVV10": {"highest_filled": -6.52, "lowest_empty": -4.77}, "HSE06-D3(BJ)": {"highest_filled": -6.78, "lowest_empty": -4.62}}, "dipole_e_Å": -1.93}, {"state": "the leaving gas", "is": "a molecule of SiHCl₃", "lengths_Å": {"Si161–Cl159": 2.03}, "stiff_vibrations_per_cm": [2305], "bonded_neighbours_Å": {"Cl159": "Si161 2.03", "Si161": "H165 1.47, Cl159 2.03, Cl163 2.03, Cl162 2.03"}, "loewdin_charges_e": {"Cl159": -0.22, "Si161": 1.09, "mean of all atoms": 0.07}, "homo_lumo_gap_eV": {"r²SCAN+rVV10": 7.45, "HSE06-D3(BJ)": 8.21}}]}, "structures": {"about": "Positions in Å of the reacting groups and the atoms that hold them, with the vacuum along +z. The slab is periodic in its plane, so two bonded atoms may be printed a cell apart. The minima and saddles are r²SCAN+rVV10's.", "the path's start": "Sn11 8.72 8.00 15.56; Ge12 11.44 8.00 15.39; Ge23 8.07 5.94 14.07; Ge27 8.08 10.06 14.08; Cl159 7.50 8.02 17.56; Si161 10.14 9.06 19.45; Cl162 10.27 7.03 19.60; Cl163 11.74 9.91 20.39; H164 10.19 9.44 18.03; H165 8.90 9.52 20.11", "the saddle": "Sn11 8.77 8.06 15.62; Ge12 11.47 8.00 15.36; Ge23 8.09 5.97 14.14; Ge27 8.06 10.07 14.09; Cl159 6.82 7.46 17.34; Si161 8.51 7.95 18.81; Cl162 9.85 6.41 18.66; Cl163 9.29 9.66 19.67; H164 9.07 8.66 17.40; H165 7.59 7.56 19.89", "the path's end": "Sn11 8.67 8.00 15.63; Ge12 11.35 8.01 15.40; Ge23 8.08 5.97 14.09; Ge27 8.08 10.02 14.08; Cl159 6.65 6.64 19.63; Si161 8.45 7.34 20.30; Cl162 9.95 6.37 19.33; Cl163 8.58 9.33 19.90; H164 8.01 8.03 17.20; H165 8.56 7.11 21.74"}, "run_times": ["relaxations with the learned potential PET-MAD and D3(BJ) (160 atoms): 30 s on 8 vCPUs (AMD EPYC).", "search for the step's paths with the learned potential PET-MAD and D3(BJ) (165 atoms): 4,004 s on 16 vCPUs (Intel Xeon).", "r²SCAN+rVV10 relaxation in our DFT code, with the learned potential PET-MAD choosing the steps, 3 runs (160 to 165 atoms): 192 to 395 s each on 16 vCPUs (AMD EPYC, Intel Xeon).", "r²SCAN+rVV10 single point in our DFT code, with a search for lower electronic states, 6 runs (160 to 165 atoms): 322 to 570 s each on 16 vCPUs (AMD EPYC, Intel Xeon, Intel Xeon 6975P-C).", "r²SCAN+rVV10 relaxation of a molecule in our DFT code, with the learned potential PET-MAD choosing the steps, 2 runs (5 atoms): 17 to 46 s each on 8 vCPUs (AMD EPYC, Intel Xeon).", "r²SCAN+rVV10 single point of a molecule in our DFT code, with a search for lower electronic states, 2 runs (5 atoms): 21 s each on 8 vCPUs (AMD EPYC).", "r²SCAN+rVV10 search for saddles and their ends in our DFT code, with the learned potential PET-MAD choosing the steps (165 atoms): 4,345 s on 16 vCPUs (Intel Xeon).", "rev-vdW-DF2 single point of a molecule in our DFT code, with a search for lower electronic states, 2 runs (5 atoms): 11 to 19 s each on 8 vCPUs (AMD EPYC).", "RPBE single point of a molecule in our DFT code, with a search for lower electronic states, 2 runs (5 atoms): 7 to 13 s each on 8 vCPUs (AMD EPYC, Intel Xeon).", "HSE06-D3(BJ) single point of a molecule in our DFT code, with a search for lower electronic states, 2 runs (5 atoms): 16 to 28 s each on 8 vCPUs (AMD EPYC, Intel Xeon).", "ωB97M-V single point of a molecule in our DFT code, with a search for lower electronic states, 2 runs (5 atoms): 42 to 82 s each on 8 vCPUs (AMD EPYC).", "rev-vdW-DF2 single point in our DFT code, with a search for lower electronic states (160 atoms): 291 s on 16 vCPUs (Intel Xeon 6975P-C).", "RPBE single point in our DFT code, with a search for lower electronic states (160 atoms): 544 s on 16 vCPUs (Intel Xeon).", "HSE06-D3(BJ) single point in our DFT code, with a search for lower electronic states (160 atoms): 42 s on one H100.", "ωB97M-V single point in our DFT code, with a search for lower electronic states (160 atoms): 130 s on one H100.", "rev-vdW-DF2 single points on 4 structures in our DFT code, with a search for lower electronic states (165 atoms): 4,202 s on 16 vCPUs (Intel Xeon).", "RPBE single points on 4 structures in our DFT code, with a search for lower electronic states (165 atoms): 3,781 s on 16 vCPUs (Intel Xeon).", "HSE06-D3(BJ) single points on 4 structures in our DFT code, with a search for lower electronic states (165 atoms): 4,691 s on 32 vCPUs (AMD EPYC).", "ωB97M-V single points on 4 structures in our DFT code, with a search for lower electronic states (165 atoms): 551 s on one H100.", "r²SCAN+rVV10 force constants by finite differences in our DFT code, 5 runs (160 to 165 atoms): 1,646 to 3,265 s each on 16 vCPUs (Intel Xeon).", "r²SCAN+rVV10 force constants by finite differences in our DFT code, 2 runs (5 atoms): 58 to 111 s each on 8 vCPUs (AMD EPYC, Intel Xeon).", "single points of a molecule or a capped cluster in HSE06-D3(BJ), ωB97M-V, r²SCAN+rVV10, in a triple-zeta basis, in our DFT code, 7 runs (5 to 19 atoms): 3 to 46 s each on 8 vCPUs (AMD EPYC, AMD EPYC 9755).", "CCSD(T) of a molecule or a capped cluster in a triple-zeta basis, with MP2 in a quadruple-zeta one, in our DFT code, 2 runs (14 atoms): 62 to 151 s each on 16 vCPUs (Intel Xeon).", "CCSD(T) of a molecule or a capped cluster in a triple-zeta basis, with MP2 in a quadruple-zeta one, in our DFT code, 2 runs (5 atoms): 5 to 13 s each on 8 vCPUs (AMD EPYC, AMD EPYC 9755).", "CCSD(T) of a molecule or a capped cluster in a triple-zeta basis, with MP2 in a quadruple-zeta one, in our DFT code, 3 runs (19 atoms): 103 to 141 s each on 32 vCPUs (AMD EPYC, Intel Xeon)."]}